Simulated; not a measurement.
{"formula": "La2RhPd", "space_group": "Amm2", "property": "relaxed structure and formation energy", "method": {"name": "r²SCAN", "program": "dft", "known_error": "On alloys and other crystals with few anions or none in our tests, it missed measured formation enthalpies by 0.05 eV per atom and volumes by 1.5% on average. Its competing phases and elements may have used any of our builds. Put on one zero, their energies agreed within 0.13 meV per atom in nine of ten, but about one magnetic run in fifty ended in another state."}, "notes": ["A learned potential took the relaxation's first steps, and DFT finished it. No distortion of lower symmetry was looked for, except any that an order of spins or orbitals brings, so the crystal may be unstable against one.", "The hull is built from a list of measured and predicted phases of these elements, in the same method. Most of those were relaxed by a learned potential and then loosely by DFT, which in a few left the potential's cell as it was.", "In our tests the cohesive energies of 22 transition metals missed by 0.4 eV per atom on average, and a compound carries its elements' errors in proportion.", "The states at the Fermi level are averaged over about 0.1 eV.", "A label such as La1 counts that element's sites, in the structure's order.", "The formation energy is relative to double hcp La, fcc Rh and fcc Pd (ferromagnetic in r²SCAN, unlike the real metal; the moments lower that metal by about 10 meV per Pd atom)."], "values": {"formation_energy_eV_per_atom": -0.82, "energy_above_hull_meV_per_atom": 15, "cohesive_energy_eV_per_atom": 5.17, "band_gap_eV": 0.0, "states_at_fermi_level_per_eV_per_atom": 0.58, "unenhanced_sommerfeld_coefficient_mJ_per_K2_per_mol_of_atoms": 1.36, "density_g_per_cm3": 8.24, "volume_Å3_per_atom": 24.53, "magnetic_order": "none", "dimensions_of_bonding": 3, "is_polar": true, "nearest_neighbours_Å": {"La–Rh": 2.88, "Rh–Pd": 3.0}, "neighbours": {"La1": "3 Rh (1 at 2.88 and 2 at 3.33 Å), 4 Pd at 3.05 Å and 8 La (2 at 3.77, 4 at 3.89 and 2 at 4.00 Å)", "La2": "4 Rh at 3.01 Å, 3 Pd (1 at 3.13 and 2 at 3.14 Å) and 8 La (2 at 3.77, 4 at 3.89 and 2 at 4.00 Å)", "Rh": "7 La (1 at 2.88, 4 at 3.01 and 2 at 3.33 Å) and 2 Pd at 3.00 Å", "Pd": "2 Rh at 3.00 Å and 7 La (4 at 3.05, 1 at 3.13 and 2 at 3.14 Å)"}, "shortest_distances_of_other_pairs_Å": {"Rh–Rh": 4.0, "Pd–Pd": 4.0}, "lowest_mixture_of_other_formulas": [{"formula": "La4RhPd3", "space_group": "Pmm2", "share_of_atoms": 0.667, "formation_energy_eV_per_atom": -0.836, "structure_is_from": "Alexandria"}, {"formula": "LaRh", "space_group": "P6_3/mmc", "share_of_atoms": 0.333, "formation_energy_eV_per_atom": -0.812, "structure_is_from": "Alexandria"}], "energy_above_that_mixture_meV_per_atom": 8}, "structure": {"cell": {"a": 4.426, "b": 3.999, "c": 11.087}, "sites": [["La", "2a", 0, 0, 0], ["La", "2b", 0.5, 0, 0.2752], ["Rh", "2a", 0, 0, 0.7401], ["Pd", "2b", 0.5, 0, 0.5571]], "relaxed_in": "r²SCAN", "before_relaxation": {"source": "a calculated one from the Open Quantum Materials Database", "space_group": "Amm2", "cell": {"a": 4.485, "b": 3.974, "c": 11.073}, "sites": [["La", "2a", 0, 0, 0], ["La", "2b", 0.5, 0, 0.2742], ["Rh", "2a", 0, 0, 0.7362], ["Pd", "2b", 0.5, 0, 0.5542]]}}, "notes_on_the_results": {"notes": ["The crystal lies 15 meV per atom above another structure of this formula, one built by analogy with a form of Hf₂RhPd, in space group C2/m. That structure has a formation energy of −0.835 eV per atom and 24.7 Å³ per atom, and is listed with 8 atoms in its primitive cell. On its own mesh of k-points, that structure's gap is zero in r²SCAN.", "No lower state came from starting with parallel spins."]}, "run_times": {"relaxation_and_ground_state": ["The learned potential PET-MAD, first guess at the structure, which DFT may not use (4 atoms): 11 s on 4 vCPUs (AMD EPYC).", "r²SCAN single point, 4 runs (4 atoms): from 6 s (320 k-points, light settings) to 23 s (320 k-points, spin-polarised, light settings) on 4 vCPUs, summing to 54 s.", "r²SCAN relaxation (4 atoms, 420 k-points, 6 steps): 14 s on 4 vCPUs (AMD EPYC).", "r²SCAN relaxation (4 atoms, 2,112 k-points, 7 steps): 22 s on 16 vCPUs (AMD EPYC).", "r²SCAN single point with band energies (4 atoms, 480 k-points, bands at 358 k-points): 39 s on 4 vCPUs (Intel Xeon).", "Together these used 14 vCPU-minutes."]}}